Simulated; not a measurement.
{"property": "how strain changes a hop's barrier", "host": "4H-SiC", "formula": "SiC", "defect": "an interstitial Pd", "symbol": "Pd_i", "method": "Plane-wave PAW DFT, in a supercell of 160 sites with one k-point away from Γ, Gaussian smearing of 0.01 eV and no symmetry, at 0 K and without vibrations, dispersion or spin–orbit coupling. The starts are the lowest form and the highest saddle of the lowest path for long-range travel that a search with elastic bands had found in r²SCAN, without strain and with an older build. r²SCAN relaxed the atoms to 0.005 eV/Å without strain, and to 0.01 at each strain of the series. The saddle, to twice those forces, came from a minimum-mode search that tested its curvature and order once but not its ends, and was mostly followed by relaxations across that mode and our own Newton steps along it. HSE06 and PBEsol each moved the atoms again, without strain. Each method has its own lattice and elastic constants, and its cutoff's middle is 450 eV in r²SCAN, 390 eV in HSE06 and 390 eV in PBEsol. Each relaxed cell was searched for lower electronic states. A strained one starts from the unstrained structure and magnetic order, so another form may come lower under strain. Dipoles come from the stress less the perfect supercell's, averaged over the defect's own symmetry.", "known_error": "This kind missed its check against measurements. The main methods missed five measured migration volumes, all small, by 93% of their mean size on average. Only one was in a host with a gap, germanium, where r²SCAN has the right sign but over twice the size. No saddle's anisotropy was checked. A migration volume can depend on the supercell's size, mostly in oxides and Ge. In r²SCAN a larger supercell changed 13 of 77 migration volumes by over 10% and 0.5 Å³, with a median of 19% among those. Ten of them were among the 32 in oxides, and two among the five in Ge.", "definitions": "Strain and stress are positive in tension. The conventional cell's a lies along x and its b in the plane of x and y, and tensors are listed as xx, yy, zz, yz, xz and xy. The elastic dipole is minus the formation energy's slope in the strain, with the atoms' chemical potentials fixed. The relaxation volume is that energy's slope in the pressure, where 1 Å³ is 6.24 meV/GPa. It's the crystal's change of volume at a fixed number of sites. An atom's listed neighbours are only its nearest, and may leave out bonds that are over about a tenth longer. The barrier is the saddle's energy over the lowest form's, which needn't lie beside it, and leaves out the defect's formation. The migration dipole is the saddle's less the mean over the lowest form's orientations, and a positive migration volume means that pressure raises the barrier. Under biaxial strain the crystal is a film on the named plane with a free face, and under uniaxial stress a bar along the named direction with free sides, both by linear elasticity. Slopes are for the printed orientation under each equivalent plane or direction. The series takes at each sign the one that lowers the energy most, as if the defect could turn, and does so for the form and the saddle separately, so it gives the easiest copy of this hop, which needn't be enough for long-range travel. The barrier's slopes hold only while a strain splits the lowest form's orientations by less than kT.", "notes": ["Another form lay within 0.15 eV of the lowest, and could fall below it under strain.", "This charge needn't be the stable one at a given Fermi level.", "Without strain, one such path runs only within one plane, or any equivalent one, and the search found none as low that spreads further."], "host_crystal": {"space_group": "P6_3mc", "a_b_c_Å": {"r²SCAN": [3.078, 3.078, 10.077], "HSE06": [3.073, 3.073, 10.056], "PBEsol": [3.078, 3.078, 10.075]}, "volume_per_atom_Å3": {"r²SCAN": 10.33, "HSE06": 10.28, "PBEsol": 10.33}, "bulk_modulus_GPa": {"r²SCAN": 227, "HSE06": 233, "PBEsol": 222}, "elastic_constants_in_r²SCAN_GPa": {"C11": 524, "C12": 108, "C13": 51, "C33": 573, "C44": 172, "C66": 208}, "band_gap_eV": {"r²SCAN": 2.61, "HSE06": 3.15, "PBEsol": 2.12}, "gap_under_pressure_meV_per_GPa": {"r²SCAN": 2.2, "HSE06": 2.4, "PBEsol": 1.1}}, "lowest_form": {"charge": 0, "net_spin_μB": 0, "structure_in_r²SCAN": {"point_group_within_0.1_Å": "1", "in_words": "One Pd lies between the sites, with 2 C at 1.98 to 2.00 Å, 3 Si at 2.12 to 2.29 Å, 1 C at 2.18 Å, 2 Si at 2.44 to 2.50 Å and 1 Si at 2.71 Å. One C has 3 Si at 1.77 to 1.90 Å and 1 Pd at 1.98 Å, and lies 0.54 Å from a site of C, which in the perfect crystal has 4 neighbours at a mean 1.89 Å. The host's other largest moves are Si by 0.45 Å.", "nearest_atoms_Å": ["C -0.67 0.73 0.03", "Pd 0.67 -0.73 -0.03", "Si -2.20 1.16 0.80", "Si -0.65 0.34 -1.79", "Si 0.94 1.34 0.83", "C 0.99 -2.70 0.17", "Si -0.73 -1.97 0.96", "C 2.58 0.29 0.14", "Si 2.59 -1.60 0.84", "Si 0.93 -2.51 -1.77", "Si 2.51 0.24 -1.76"]}, "Bader_charges_and_volumes_in_r²SCAN": "Pd -0.67 e and 14.4 Å³; C -2.45 e and 14.2 Å³; the perfect host's C -2.89 e and 16.4 Å³; the perfect host's Si +2.89 e and 4.2 Å³", "elastic_dipole_eV": {"r²SCAN": [28.0, 39.4, 18.8, -3.3, -0.7, 0.7], "HSE06": [27.8, 38.9, 18.6, -3.2, -0.6, 0.5], "PBEsol": [26.5, 36.3, 18.4, -2.9, -0.6, 0.7]}, "relaxation_volume_Å3": {"r²SCAN": 20.3, "HSE06": 19.5, "PBEsol": 19.5}}, "saddle": {"charge": 0, "net_spin_μB": 0, "structure_in_r²SCAN": {"point_group_within_0.1_Å": "1", "in_words": "One Pd lies between the sites, with 3 C at 2.02 to 2.13 Å and 3 Si at 2.11 to 2.27 Å. One C has 3 Si at 1.77 to 1.85 Å and 1 Pd at 2.02 Å, and lies 0.62 Å from a site of C, which in the perfect crystal has 4 neighbours at a mean 1.89 Å. The host's other largest moves are Si by 0.57 Å and Si by 0.43 Å.", "nearest_atoms_Å": ["C 0.58 -0.73 0.39", "Pd -0.58 0.73 -0.39", "Si 0.13 -2.28 1.11", "Si 1.74 0.44 1.11", "Si 0.52 -0.74 -1.46", "Si -1.82 0.61 1.32", "C -1.67 0.63 -2.19", "C -1.56 2.40 0.51", "Si -1.58 2.40 -1.57"]}, "Bader_charges_and_volumes_in_r²SCAN": "Pd -0.75 e and 15.3 Å³; C -2.46 e and 13.9 Å³", "elastic_dipole_eV": {"r²SCAN": [39.5, 32.5, 24.9, -0.5, -1.8, -12.3], "HSE06": [39.3, 32.2, 25.9, -0.6, -1.3, -12.6], "PBEsol": [36.8, 30.7, 24.6, -0.4, -1.8, -11.2]}, "relaxation_volume_Å3": {"r²SCAN": 22.8, "HSE06": 22.3, "PBEsol": 22.1}}, "hop": {"largest_moves_between_its_ends": "Pd by (-1.4, -2.4, 0.0) Å and Si by (0.4, 0.7, 0.0) Å", "barrier_eV": {"r²SCAN": 0.83, "HSE06": 0.87, "PBEsol": 0.88}, "migration_dipole_eV": {"r²SCAN": [5.8, -1.2, 6.1, -0.5, -1.8, -12.3], "HSE06": [5.9, -1.1, 7.3, -0.6, -1.3, -12.6], "PBEsol": [5.4, -0.7, 6.2, -0.4, -1.8, -11.2]}, "migration_volume_Å3": {"r²SCAN": 2.5, "HSE06": 2.8, "PBEsol": 2.6}, "slopes_of_the_barrier": {"meV_per_%_of_biaxial_strain": {"(0 0 1)": {"r²SCAN": -35, "HSE06": -33, "PBEsol": -33}}, "meV_per_%_of_strain_under_uniaxial_stress": {"[1 0 0]": {"r²SCAN": -56, "HSE06": -56, "PBEsol": -50}, "[1 1 0]": {"r²SCAN": 135, "HSE06": 140, "PBEsol": 124}, "[0 1 0]": {"r²SCAN": -121, "HSE06": -124, "PBEsol": -112}}}, "classical_rates_with_an_assumed_prefactor_of_1e13_per_s": {"at_400_°C": {"log10_of_hops_per_s": {"r²SCAN": 6.8, "HSE06": 6.5, "PBEsol": 6.4}, "factor_at_1_GPa_of_pressure": {"r²SCAN": 0.76, "HSE06": 0.74, "PBEsol": 0.76}, "range_of_the_methods_in_decades": 0.4}, "at_1000_°C": {"log10_of_hops_per_s": {"r²SCAN": 9.7, "HSE06": 9.6, "PBEsol": 9.5}, "factor_at_1_GPa_of_pressure": {"r²SCAN": 0.87, "HSE06": 0.85, "PBEsol": 0.86}, "range_of_the_methods_in_decades": 0.2}}}, "agreement_of_the_methods": "Each of the defect's volumes and slopes has 3 methods. Of the 7 that aren't close to zero, they agree on every sign, and their range is a median 9% of the largest size.", "series_in_r²SCAN": {"hydrostatic_pressure": {"volume_change_%": [-1.5, 0.0, 1.5], "pressure_GPa": [3.51, 0.0, -3.3], "lowest_form": {"change_in_formation_energy_meV": [438, 0, -422], "mean_distance_from_Pd_to_its_3_nearest_C_Å": [2.046, 2.054, 2.062]}, "saddle": {"change_in_formation_energy_meV": [494, 0, -474], "mean_distance_from_Pd_to_its_3_nearest_C_Å": [2.076, 2.088, 2.099]}, "barrier_eV": [0.882, 0.826, 0.774]}, "biaxial_strain_on_(0 0 1)": {"strain_%": [-2.0, -1.0, 0.0, 1.0, 2.0], "stress_GPa": [-13.58, -6.51, 0.0, 5.98, 11.45], "volume_change_per_unit_strain": 1.82, "lowest_form": {"change_in_formation_energy_meV": [1328, 653, 0, -628, -1232], "mean_distance_from_Pd_to_its_3_nearest_C_Å": [2.027, 2.04, 2.054, 2.069, 2.085]}, "saddle": {"change_in_formation_energy_meV": [1350, 678, 0, -671, -1326], "mean_distance_from_Pd_to_its_3_nearest_C_Å": [2.054, 2.071, 2.088, 2.106, 2.127]}, "barrier_eV": [0.847, 0.851, 0.826, 0.784, 0.733]}, "uniaxial_stress_along_[1 0 0]_unless_another_is_named": {"strain_%": [-1.0, 0.0, 1.0], "stress_GPa": [-5.12, 0.0, 4.86], "volume_change_per_unit_strain": 0.73, "lowest_form": {"direction": ["[1 0 0]", null, "[1 1 0]"], "change_in_formation_energy_meV": [185, 0, -302], "mean_distance_from_Pd_to_its_3_nearest_C_Å": [2.051, 2.054, 2.062]}, "saddle": {"direction": ["[1 1 0]", null, "[0 1 0]"], "change_in_formation_energy_meV": [120, 0, -374], "mean_distance_from_Pd_to_its_3_nearest_C_Å": [2.086, 2.088, 2.101]}, "barrier_eV": [0.761, 0.826, 0.754]}}, "run_times": ["r²SCAN relaxation and search for lower states of the perfect supercell, in the DFT code (160 atoms): 68 s on 8 vCPUs (AMD EPYC).", "r²SCAN relaxation and search for lower states, in the DFT code (161 atoms): 201 s on 8 vCPUs (Intel Xeon).", "r²SCAN relaxations and searches for lower states under strain of the perfect supercell, in the DFT code, 5 runs (160 atoms): 83 to 167 s each on 8 vCPUs (AMD EPYC).", "r²SCAN relaxations and searches for lower states under strain, in the DFT code (161 atoms): 678 s on 8 vCPUs (Intel Xeon).", "r²SCAN saddle search and search for lower states, in the DFT code (161 atoms): 296 s on 8 vCPUs (AMD EPYC).", "r²SCAN saddle searches and searches for lower states under strain, in the DFT code (161 atoms): 916 s on 8 vCPUs (AMD EPYC).", "HSE06 relaxation and search for lower states of the perfect supercell, in the DFT code (160 atoms): 23 s on one H100.", "HSE06 relaxation and search for lower states, in the DFT code (161 atoms): 20 s on one H200.", "HSE06 saddle search and search for lower states, in the DFT code (161 atoms): 26 s on one H200.", "PBEsol relaxation and search for lower states of the perfect supercell, in the DFT code (160 atoms): 33 s on 8 vCPUs (AMD EPYC).", "PBEsol relaxation and search for lower states, in the DFT code (161 atoms): 85 s on 8 vCPUs (Intel Xeon).", "PBEsol saddle search and search for lower states, in the DFT code (161 atoms): 53 s on 8 vCPUs (Intel Xeon)."]}